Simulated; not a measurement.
{"formula": "Hf2ON2", "space_group": "P1", "property": "point defect", "of": {"defect": "interstitial H"}, "method": {"name": "DD-RSH-CAM supercell at one k-point, with the atoms held where r²SCAN left them after a search in PBEsol, and corrected for its size", "program": "VASP 6.6.1, with our DFT code for the band gap and the permittivities, and pydefect 0.10.1 for the correction", "known_error": "Hydrogen's levels were 0.13 eV from measured ones on average in eight semiconductors, though in wide gaps it came out deep where a shallow state is also seen."}, "notes": ["Charges from +1 to −1 were calculated, in a supercell of 80 atoms whose images lie 10.0 Å apart. There, at one mean-value k-point, away from Γ, VASP relaxed twelve defect structures with PBEsol, and then, with r²SCAN, the best at each charge that the defect held. A relaxation stops, often at its first step in the second functional, once it is predicted to gain under 4 meV more in the first or 8 meV in the second, and that gain is counted. One that runs out of steps may have up to 50 meV left. The size correction (after Kumagai and Oba) uses a static permittivity of 23 to 25 by axis.", "Only its likeliest places were calculated, so a lower one may have been missed. Only the nearest neighbours are listed, so longer bonds may be left out.", "The remaining notes are on the crystal's structure and ground state.", "The gap in r²SCAN is typically 20 to 30% too narrow, by our tests."], "caution": "Some of these results are doubtful; see the notes after them.", "values": {"host_band_gap_eV": 3.55, "stable_charges": [1, -1], "transition_levels": [{"charges": "+1/-1", "above_valence_band_eV": 2.48, "below_conduction_band_eV": 1.07}]}, "structure": {"cell": {"a": 8.689, "b": 8.705, "c": 8.704, "alpha": 109.6, "beta": 109.45, "gamma": 109.24}, "sites": [["Hf", "1a", 0, 0, 0], ["Hf", "1a", 0.0036, 0.509, 0.5024], ["Hf", "1a", 0.0485, 0.2622, 0.7332], ["Hf", "1a", 0.2193, 0.4714, 0.1884], ["Hf", "1a", 0.2426, 0.21, 0.4716], ["Hf", "1a", 0.2614, 0.7278, 0.9696], ["Hf", "1a", 0.2842, 0.9717, 0.7633], ["Hf", "1a", 0.4716, 0.1842, 0.2251], ["Hf", "1a", 0.4976, 0.427, 0.9391], ["Hf", "1a", 0.5028, 0.9376, 0.4332], ["Hf", "1a", 0.5329, 0.755, 0.7152], ["Hf", "1a", 0.7135, 0.4679, 0.6879], ["Hf", "1a", 0.7543, 0.712, 0.4826], ["Hf", "1a", 0.7638, 0.2411, 0.983], ["Hf", "1a", 0.7929, 0.9817, 0.2628], ["Hf", "1a", 0.966, 0.6921, 0.2267], ["O", "1a", 0.2181, 0.737, 0.2147], ["O", "1a", 0.2675, 0.2728, 0.2509], ["O", "1a", 0.4764, 0.4942, 0.7071], ["O", "1a", 0.5198, 0.995, 0.7045], ["O", "1a", 0.7063, 0.6915, 0.2039], ["O", "1a", 0.7351, 0.9845, 0.0087], ["O", "1a", 0.7841, 0.9939, 0.5165], ["O", "1a", 0.9798, 0.4867, 0.7519], ["N", "1a", 0.0088, 0.2545, 0.4631], ["N", "1a", 0.023, 0.7732, 0.5079], ["N", "1a", 0.0232, 0.9498, 0.2317], ["N", "1a", 0.2067, 0.9504, 0.9643], ["N", "1a", 0.2442, 0.1803, 0.7019], ["N", "1a", 0.2885, 0.71, 0.7361], ["N", "1a", 0.2988, 0.4987, 0.9874], ["N", "1a", 0.4777, 0.6789, 0.4401], ["N", "1a", 0.4879, 0.1847, 0.4888], ["N", "1a", 0.5248, 0.9567, 0.2013], ["N", "1a", 0.5279, 0.2348, 0.0209], ["N", "1a", 0.7202, 0.4496, 0.4306], ["N", "1a", 0.7634, 0.4649, 0.9413], ["N", "1a", 0.7921, 0.7531, 0.7483], ["N", "1a", 0.9758, 0.2032, 0.9232], ["N", "1a", 0.9959, 0.4529, 0.2464]], "relaxed_in": "r²SCAN", "starting_structure": "a calculated one from the Materials Project"}, "ground_state": {"method": "r²SCAN", "program": "our DFT code", "energy_above_hull_meV_per_atom": 0, "magnetic_order": "none"}, "notes_on_the_results": {"notes": ["VASP then ran DD-RSH-CAM on two of the defect's structures and on the perfect cell, with the atoms held. Those are the states that were stable in r²SCAN or might become so, and the hybrid hasn't tested any other charge. The valence-band top is the perfect cell's highest level, moved by r²SCAN's step from its k-point to the true top, and the gap of 3.6 eV is DD-RSH-CAM's by our DFT code. These values leave out spin–orbit coupling, which hardly changes the ground state's gap. DD-RSH-CAM's share of exact exchange falls from 100% at short range to 15% at long range, which is the inverse of the crystal's electronic permittivity, and is half way between at 0.3 Å. Where a band edge is made of d levels whose shell isn't full, DD-RSH-CAM's gap can be far too wide: by 1 to 3 eV in the monoxides from MnO to NiO (Liu et al., 2020, J. Phys.: Condens. Matter 32, 015502). In our tests it is 0.7 eV too wide in TiO₂, whose shell is empty, and in LiCoO₂, whose cobalt has no moment, it is 6.5 eV where HSE06 gives 4.2.", "As the Fermi level rises through the gap, the defect's charge goes from +1 to −1. (+1/−1) lies 2.48 eV above the valence-band top and 1.07 eV below the conduction-band bottom. It takes more than one electron at once (negative U), and there the charge 0 lies 1.06 eV higher by a hydrogen-like estimate.", "Counting from the valence-band top, the study from r²SCAN's energies, in HSE06's gap of 3.2 eV, has (+1/−1) at 2.11 eV. That puts (+1/−1) 1.06 eV below HSE06's conduction-band bottom.", "At a charge of +1, it has 1 N at 1.04 Å. At a charge of −1, it has 4 Hf at 2.15 to 2.31 Å, 3 O at 2.36 to 2.46 Å and 3 N at 2.36 to 2.51 Å.", "Another form of this crystal is 2 meV per atom lower, so this one may be unstable to a distortion that this supercell can't hold."]}, "run_times": {"this_property": ["Our DFT code, r²SCAN DFPT permittivity and Born charges with their ground state (40 atoms, 3×3×3 k-mesh, further k-points of its own for the field's response): 2.9 min on 16 vCPUs (Intel Xeon).", "Our DFT code, RPA@r²SCAN dielectric matrix at one q-point with its ground state (40 atoms, 1 k-point, 2,118 empty bands, 100 eV screening cutoff): 1.9 min on 16 vCPUs (Intel Xeon).", "Our DFT code, DD-RSH-CAM single point (40 atoms, 3×3×3 k-mesh): 14 min on 32 vCPUs (Intel Xeon).", "Our DFT code, DD-RSH-CAM's screened stand-in single point with band energies (40 atoms, 3×3×3 k-mesh, bands at 1 k-point): 18 min on 32 vCPUs (Intel Xeon).", "Our DFT code, r²SCAN single point (40 atoms, 3×3×3 k-mesh): 23 s on 16 vCPUs (AMD EPYC).", "Our DFT code, HSE06 single point with band energies (40 atoms, 3×3×3 k-mesh, bands at 1 k-point): 13 min on 32 vCPUs (Intel Xeon).", "Our DFT code, r²SCAN single point with band energies (40 atoms, 48 k-points, bands at 4 k-points): 51 s on 16 vCPUs (AMD EPYC).", "Our DFT code, r²SCAN DFPT Γ-point phonons, permittivity and Born charges with their ground state (40 atoms, 3×3×3 k-mesh, further k-points of its own for the field's response): 11 min on 16 vCPUs (AMD EPYC).", "pydefect, finite-size charge corrections, 14 runs: 2 to 3 s each on 4 vCPUs, summing to 36 s.", "Its runs, timed or not, include those on the perfect crystal, and the semilocal search for the defect's structures."]}}